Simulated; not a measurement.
{"formula": "BaAu3Sn4", "space_group": "P4/mmm", "property": "Mössbauer parameters", "of": {"nucleus": "119Sn"}, "method": {"name": "r²SCAN", "program": "dft", "known_error": "In our tests its isomer shifts missed 27 measured ones by 0.12 mm/s on average, and its splittings were typically a quarter off, and too large for tin(II)."}, "notes": ["The parameters are for atoms at rest. Velocities are for the γ ray of 23.87 keV. The splitting has the sign of eQVzz, for the excited level's tabulated quadrupole moment Q of −132 mb (Stone, IAEA, INDC(NDS)-0833, 2021).", "The isomer shift is against CaSnO₃ or SnO₂, from the density at the nucleus by a straight line that is fitted to the measured shifts of 27 sites. How well it ranks similar crystals hasn't been tested.", "Spin–orbit coupling is left out, which can move the gradients at and beside Au and Sn. In our tests it moved some heavy elements' by next to nothing, and Bi's in Bi₂Se₃ by over half."], "values": {"sites": {"Sn": {"isomer_shift_mm_per_s": 2.35, "quadrupole_splitting_mm_per_s": -0.31, "Vzz_1e21_V_per_m2": 3.47, "asymmetry": 0.76, "Vzz_axis": "at right angles to c"}}}, "structure": {"cell": {"a": 4.839, "c": 8.812}, "sites": [["Ba", "1a", 0, 0, 0], ["Au", "1b", 0, 0, 0.5], ["Au", "2h", 0.5, 0.5, 0.1559], ["Sn", "4i", 0, 0.5, 0.3205]], "relaxed_in": "r²SCAN", "starting_structure": "a calculated one from the Alexandria database"}, "ground_state": {"method": "r²SCAN", "program": "dft", "energy_above_hull_meV_per_atom": 37, "magnetic_order": "none"}, "notes_on_the_results": {"notes": ["By Löwdin's projections, Sn's valence shell holds 1.59 s and 2.64 p electrons, of which the p orbital along the axis of Vzz holds 0.86 electrons, and the two across it 0.89 each on average. These counts move charge from anions to cations, so they compare only between sites with like neighbours, and to about 0.03 electron. In our tests an imbalance of under 0.2 electron followed the gradient poorly. In a few test crystals an s electron was worth about +3.6 mm/s of shift, and a p electron −0.4."]}, "run_times": {"this_property": ["r²SCAN single point with electric field gradients (8 atoms, 1,960 k-points): 15 s on 16 vCPUs (AMD EPYC).", "r²SCAN single point with electric field gradients (8 atoms, 968 k-points): 28 s on 4 vCPUs (AMD EPYC).", "r²SCAN single point (8 atoms, 400 k-points): 25 s on 4 vCPUs (AMD EPYC).", "Together these used 7.5 vCPU-minutes."]}}